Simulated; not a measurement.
{"formula": "SrCaAuAl", "space_group": "Amm2", "property": "optical response and colour of a metal", "method": {"name": "r²SCAN", "program": "dft", "known_error": "In our tests on 21 metals, its reflectance near 633 nm missed the measured one by 4 percentage points in the median, but by 19 to 28 in copper, TiN and AuAl₂, and in an earlier test by 38 in VN."}, "notes": ["The spectrum is that of independent particles, without local fields or spin–orbit coupling. The free electrons' damping isn't calculated, but taken as 0.1 eV. The transitions between bands are smeared by 0.1 eV, and their lifetimes, which would smooth peaks and dips, are left out.", "A reflectance is a flat surface's at normal incidence, and the colour is that of its mirror reflection in daylight. They and ε are means over polarisations. The film is free-standing and has that mean ε, and the sunlight is AM1.5G. The sphere is far smaller than the wavelength, and a value for a range is a mean over photon energy.", "r²SCAN puts the filled d bands of Au too high, so any transitions from them begin too low, in a true metal by some tenths of an eV.", "The lowest plasmon is taken as the first energy at which ε₁ rises through zero with an ε₂ under 2, or under 5 if that zero is sharp. The strongest peak of energy loss can lie far higher. Over 8 eV ε₁ often grazes zero, so the plasmon can be many eV wide, and another zero could have counted. Its energy hasn't been tested against measurement."], "values": {"unscreened_plasma_energy_of_free_electrons_eV": 4.33, "least_unscreened_plasma_energy_over_polarisations_eV": 2.63, "polarisation_of_plasmon_and_onset": "along a", "lowest_plasmon_eV": 9.22, "interband_onset_eV": null, "reflectance_percent": {"450 nm": 49, "550 nm": 58, "633 nm": 68, "650 nm": 69}, "permittivity_at_633_nm": {"ε1": -8.5, "ε2": 8.9}, "interband_ε2": {"0.5 eV": 44, "0.75 eV": 34, "1 eV": 25, "1.25 eV": 17, "1.5 eV": 12, "2 eV": 8.2, "3 eV": 5.0, "5 eV": 4.3}, "plasmonic_quality_−ε1/ε2_at_633_nm": 0.96, "colour_CIELAB": {"L*": 81, "a*": 3, "b*": 10, "C*": 11}, "sunlight_absorbed_by_an_opaque_piece_percent": 35, "daylight_through_a_10_nm_film_percent": 49, "width_of_hyperbolic_range_eV": 0.0, "absorption_of_a_small_sphere_in_water_um2_per_um3": {"400 to 700 nm": 41, "700 to 1350 nm": 6.3}, "mean_interband_ε2_from_800_to_2500_nm": 25}, "structure": {"cell": {"a": 4.471, "b": 4.537, "c": 11.553}, "sites": [["Sr", "2a", 0, 0, 0], ["Ca", "2b", 0.5, 0, 0.2888], ["Au", "2b", 0.5, 0, 0.596], ["Al", "2a", 0, 0, 0.7079]], "relaxed_in": "r²SCAN", "starting_structure": "a calculated one from the Alexandria database"}, "ground_state": {"method": "r²SCAN", "program": "dft", "energy_above_hull_meV_per_atom": 77, "magnetic_order": "none"}, "notes_on_the_results": {"notes": ["The free electrons' plasma energy is 4.33 eV (5.5 along a, 4.4 along b and 2.6 along c). The plasmon is given for light polarised along a, where the crystal conducts best. That polarisation's ε₁ first rises through zero at 3.93 eV, but with an ε₂ of 3.3 that is too damped to count as a plasmon. With such a loss a zero counts only if its width is under a fifth of its energy, and this one's width is 3.17 eV. The lowest zero that is sharp, or has little loss, is the plasmon at 9.22 eV. By axis, the lowest plasmons are: none under 8 eV (a zero at 3.93 eV is too damped) along a, none under 8 eV (a zero at 3.51 eV is too damped) along b and 4.30 eV (a zero at 0.49 eV is too damped) along c.", "Up to 8 eV, the mean ε₂ of the transitions between bands has a local peak of 5.2 at 5.2 eV. For light polarised along a, the ε₂ of the transitions between bands is already over 1 at 0.3 eV, the lowest energy that is looked at, so no onset is given. A clear window, in which it stays under 1 just above the plasmon, is looked for only where the plasmon lies under 5 eV.", "At 633 nm, by axis, ε is −12 + 6.5i along a, −4.8 + 4.0i along b and −9.2 + 16i along c. Depending on the polarisation, it reflects 77% along a, 62% along b and 64% along c, a contrast of 15 points.", "Between 0.5 and 5 eV, a small sphere of it in water absorbs with its most prominent peak at 3.61 eV, where its cross-section for each volume is 79 μm² per μm³ and ε is −3.3 + 3.1i for the polarisation that absorbs most. The sphere's plasmon needs ε₁ near −3.5 and a small ε₂.", "From 3.51 eV to 4.51 eV, ε₁ is negative for one polarisation and positive for another, and that is the widest of several such stretches. But to count as hyperbolic it has to be larger in size than ε₂ in both, and no such range is 0.05 eV wide. Within that stretch it comes nearest at 3.97 eV, where ε is 0.09 + 3.4i along a, 1.5 + 2.4i along b and −1.5 + 2.4i along c."]}, "run_times": {"this_property": ["r²SCAN single point with independent-particle optics (4 atoms, 480 k-points, 240-point k-mesh for the optics, 66 bands, k·p interpolation between the k-points): 49 s on 4 vCPUs (AMD EPYC)."]}}